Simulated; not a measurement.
{"formula": "MnPd", "space_group": "Pm-3m", "property": "cell", "units": {"volume": "Å³ per atom"}, "notes": ["A calculated cell leaves out zero-point and thermal expansion, unless its method names them.", "The starting structure is a calculated one from the Materials Project, with 2 atoms in the primitive cell.", "Each ground state has the lowest of a few collinear magnetic orders, which needn't be the real crystal's.", "A method without structure_from relaxed the crystal itself. Its time sums all of its runs on this crystal, with any search of magnetic orders. A method with structure_from starts from that ground state, whose runs its time leaves out, and so does one with relaxed_again_from, which then relaxes the crystal by its own method. Runs on elements and free atoms, which many crystals share, are mostly left out too. Machines differ, so like runs' times can differ severalfold. K-points are counted before symmetry."], "calculated": {"learned potentials": [{"method": "MACE-MPA-0 (a learned potential that was trained on PBE), at its own relaxed structure and not DFT's", "program": "UPET 0.3.1; MACE 0.3.16; ASE 3.30", "calculation": "a look by learned potentials", "values": {"volume": 15.2}, "vCPU_hours": 0.19, "longest_run": "The learned potentials MACE-MPA-0, PET-MAD, PET-OMat and PET-OMATPES, relaxation in each (16 atoms): 28 s on 4 vCPUs (AMD EPYC)", "time_is_shared_with": ["PET-OMATPES", "PET-OMat"]}, {"method": "PET-OMat (a learned potential that was trained on PBE), at its own relaxed structure and not DFT's", "program": "UPET 0.3.1; MACE 0.3.16; ASE 3.30", "calculation": "a look by learned potentials", "qualified_as": {"volume": "in space group P4/mmm"}, "values": {"volume": 15.19}, "vCPU_hours": 0.19, "longest_run": "The learned potentials MACE-MPA-0, PET-MAD, PET-OMat and PET-OMATPES, relaxation in each (16 atoms): 28 s on 4 vCPUs (AMD EPYC)", "time_is_shared_with": ["PET-OMATPES", "MACE-MPA-0"]}, {"method": "PET-OMATPES (a learned potential that was trained on r²SCAN), at its own relaxed structure and not DFT's", "program": "UPET 0.3.1; MACE 0.3.16; ASE 3.30", "calculation": "a look by learned potentials", "qualified_as": {"volume": "in space group P4/mmm"}, "values": {"volume": 15.03}, "vCPU_hours": 0.19, "longest_run": "The learned potentials MACE-MPA-0, PET-MAD, PET-OMat and PET-OMATPES, relaxation in each (16 atoms): 28 s on 4 vCPUs (AMD EPYC)", "time_is_shared_with": ["PET-OMat", "MACE-MPA-0"]}], "the local density approximation": [{"method": "LDA", "program": "our DFT code", "values": {"volume": 13.25}, "magnetic_order": "antiferromagnetic", "vCPU_hours": 0.26, "longest_run": "Our DFT code, LDA relaxation (2 atoms, 8,788 k-points, spin-polarised, 4 steps): 23 s on 4 vCPUs (Intel Xeon)"}], "GGAs": [{"method": "AM05", "program": "VASP 6.6.1", "values": {"volume": 13.81}, "magnetic_order": "antiferromagnetic"}, {"method": "BLYP", "program": "our DFT code", "values": {"volume": 15.4}, "magnetic_order": "antiferromagnetic", "vCPU_hours": 0.44, "longest_run": "Our DFT code, BLYP relaxation (4 atoms, 3,328 k-points, spin-polarised, 5 steps): 56 s on 16 vCPUs (AMD EPYC)"}, {"method": "PBE", "program": "VASP 6.6.1", "values": {"volume": 14.62}, "magnetic_order": "antiferromagnetic"}, {"method": "PBE", "program": "our DFT code", "values": {"volume": 14.61}, "magnetic_order": "antiferromagnetic", "vCPU_hours": 0.36, "longest_run": "Our DFT code, PBE relaxation (4 atoms, 588 k-points, spin-polarised, 11 steps): 41 s on 4 vCPUs (Intel Xeon)"}, {"method": "PBEsol", "program": "our DFT code", "values": {"volume": 13.84}, "magnetic_order": "antiferromagnetic", "vCPU_hours": 0.47, "longest_run": "Our DFT code, PBEsol relaxation (4 atoms, 3,744 k-points, spin-polarised, 5 steps): 61 s on 16 vCPUs (AMD EPYC)"}, {"method": "PBEsol", "program": "VASP 6.6.1", "values": {"volume": 13.85}, "magnetic_order": "antiferromagnetic"}, {"method": "revPBE", "program": "our DFT code", "values": {"volume": 15.01}, "magnetic_order": "antiferromagnetic", "vCPU_hours": 0.25, "longest_run": "Our DFT code, revPBE single point with band energies (4 atoms, 3,528 k-points, bands at 326 k-points, spin-polarised): 36 s on 4 vCPUs (Intel Xeon)"}, {"method": "RPBE", "program": "our DFT code", "values": {"volume": 15.16}, "magnetic_order": "antiferromagnetic", "vCPU_hours": 0.33, "longest_run": "Our DFT code, RPBE relaxation (4 atoms, 3,528 k-points, spin-polarised, 4 steps): 34 s on 16 vCPUs (Intel Xeon)"}], "GGAs with dispersion forces": [{"method": "BEEF-vdW", "program": "VASP 6.6.1", "values": {"volume": 15.24}, "magnetic_order": "antiferromagnetic"}, {"method": "optB86b-vdW", "program": "VASP 6.6.1", "values": {"volume": 14.22}, "magnetic_order": "antiferromagnetic"}, {"method": "optB88-vdW", "program": "VASP 6.6.1", "values": {"volume": 14.52}, "magnetic_order": "antiferromagnetic"}, {"method": "PBE+D3", "program": "our DFT code", "values": {"volume": 14.08}, "magnetic_order": "antiferromagnetic", "vCPU_hours": 0.26, "longest_run": "Our DFT code, PBE+D3 relaxation (4 atoms, 648 k-points, spin-polarised, 11 steps): 42 s on 4 vCPUs (Intel Xeon)"}, {"method": "rev-vdW-DF2", "program": "VASP 6.6.1", "values": {"volume": 14.25}, "magnetic_order": "antiferromagnetic"}, {"method": "revPBE+D3", "program": "our DFT code", "values": {"volume": 13.96}, "magnetic_order": "antiferromagnetic", "vCPU_hours": 0.34, "longest_run": "Our DFT code, revPBE+D3 single point with band energies (4 atoms, 3,744 k-points, bands at 322 k-points, spin-polarised): 35 s on 4 vCPUs (Intel Xeon)"}, {"method": "rVV10", "program": "VASP 6.6.1", "values": {"volume": 14.79}, "magnetic_order": "antiferromagnetic"}, {"method": "vdW-DF-cx", "program": "VASP 6.6.1", "values": {"volume": 14.01}, "magnetic_order": "antiferromagnetic"}, {"method": "vdW-DF2", "program": "VASP 6.6.1", "values": {"volume": 15.92}, "magnetic_order": "antiferromagnetic"}, {"method": "vdW-DF3-opt2", "program": "VASP 6.6.1", "values": {"volume": 14.19}, "magnetic_order": "antiferromagnetic"}], "meta-GGAs": [{"method": "LAK", "program": "VASP 6.6.1", "values": {"volume": 15.76}, "magnetic_order": "antiferromagnetic"}, {"method": "MS2", "program": "VASP 6.6.1", "notes": ["In our tests on magnetic metals, MS2's runs in VASP on one structure settled in states up to 0.17 eV per atom apart."], "values": {"volume": 14.32}, "magnetic_order": "antiferromagnetic"}, {"method": "OFR2", "program": "VASP 6.6.1", "values": {"volume": 14.09}, "magnetic_order": "antiferromagnetic"}, {"method": "revTPSS", "program": "VASP 6.6.1", "values": {"volume": 14.19}, "magnetic_order": "antiferromagnetic"}, {"method": "r²SCAN", "program": "our DFT code", "values": {"volume": 14.69}, "magnetic_order": "antiferromagnetic", "vCPU_hours": 1.2, "longest_run": "Our DFT code, r²SCAN relaxation (4 atoms, 576 k-points, spin-polarised, 10 steps): 2.6 min on 4 vCPUs (Intel Xeon)"}, {"method": "r²SCAN", "program": "VASP 6.6.1", "values": {"volume": 14.73}, "magnetic_order": "antiferromagnetic"}, {"method": "r²SCAN", "program": "ABINIT 10.8.3", "values": {"volume": 14.81}, "magnetic_order": "antiferromagnetic"}, {"method": "r²SCAN+D3", "program": "our DFT code", "values": {"volume": 14.45}, "magnetic_order": "antiferromagnetic", "vCPU_hours": 0.59, "longest_run": "Our DFT code, r²SCAN+D3 relaxation (4 atoms, 576 k-points, spin-polarised, 10 steps): 55 s on 4 vCPUs (Intel Xeon)"}, {"method": "r²SCAN+D4", "program": "our DFT code", "values": {"volume": 14.57}, "magnetic_order": "antiferromagnetic", "vCPU_hours": 0.52, "longest_run": "Our DFT code, r²SCAN+D4 single point (8 atoms, 512 k-points, spin-polarised, light settings): 42 s on 4 vCPUs (Intel Xeon)"}, {"method": "r²SCAN+rVV10", "program": "our DFT code", "values": {"volume": 14.49}, "magnetic_order": "antiferromagnetic", "vCPU_hours": 1.1, "longest_run": "Our DFT code, r²SCAN+rVV10 relaxation (4 atoms, 640 k-points, spin-polarised, 8 steps): 2.4 min on 4 vCPUs (Intel Xeon)"}, {"method": "SCAN", "program": "VASP 6.6.1", "values": {"volume": 14.47}, "magnetic_order": "antiferromagnetic"}], "hybrid functionals": [{"method": "B3LYP", "program": "our DFT code", "values": {"volume": 15.86}, "magnetic_order": "antiferromagnetic", "vCPU_hours": 10, "longest_run": "Our DFT code, B3LYP relaxation (4 atoms, 1,024 k-points, spin-polarised, 8 steps): 22 min on 16 vCPUs (Intel Xeon)"}, {"method": "HSE06", "program": "our DFT code", "values": {"volume": 15.28}, "magnetic_order": "antiferromagnetic", "vCPU_hours": 7.1, "longest_run": "Our DFT code, HSE06 relaxation (4 atoms, 1,024 k-points, spin-polarised, 5 steps): 13 min on 16 vCPUs (Intel Xeon)"}, {"method": "HSE06+D3", "program": "our DFT code", "values": {"volume": 14.57}, "magnetic_order": "antiferromagnetic", "vCPU_hours": 7.5, "longest_run": "Our DFT code, HSE06+D3 relaxation (4 atoms, 1,024 k-points, spin-polarised, 5 steps): 12 min on 16 vCPUs (Intel Xeon)"}, {"method": "HSEsol", "program": "our DFT code", "values": {"volume": 14.73}, "magnetic_order": "antiferromagnetic", "vCPU_hours": 7.3, "longest_run": "Our DFT code, HSEsol relaxation (4 atoms, 1,024 k-points, spin-polarised, 5 steps): 14 min on 16 vCPUs (Intel Xeon)"}, {"method": "PBE0", "program": "our DFT code", "values": {"volume": 15.28}, "magnetic_order": "antiferromagnetic", "vCPU_hours": 9.1, "longest_run": "Our DFT code, PBE0 relaxation (4 atoms, 1,024 k-points, spin-polarised, 5 steps): 15 min on 16 vCPUs (Intel Xeon)"}, {"method": "r²SCAN0", "program": "our DFT code", "values": {"volume": 15.21}, "magnetic_order": "antiferromagnetic", "vCPU_hours": 9.5, "longest_run": "Our DFT code, r²SCAN0 relaxation (4 atoms, 1,024 k-points, spin-polarised, 5 steps): 11 min on 16 vCPUs (AMD EPYC)"}, {"method": "r²SCANh", "program": "our DFT code", "values": {"volume": 14.95}, "magnetic_order": "antiferromagnetic", "vCPU_hours": 7.0, "longest_run": "Our DFT code, r²SCANh relaxation (4 atoms, 1,024 k-points, spin-polarised, 5 steps): 11 min on 16 vCPUs (Intel Xeon)"}]}, "without_a_value": [{"methods": ["PBE+U in our DFT code"], "why": "Our set-up doesn't run it: PBE+U's Hubbard U and elements' energies were fitted to oxides, and don't hold in an alloy."}, {"methods": ["r²SCAN-L in VASP"], "why": "Our set-up doesn't run it."}], "notes_on_the_results": {"notes_on_several_methods": [{"methods": ["LDA", "AM05", "BLYP", "PBE", "PBEsol", "revPBE", "RPBE", "BEEF-vdW", "optB86b-vdW", "optB88-vdW", "PBE+D3", "rev-vdW-DF2", "revPBE+D3", "rVV10", "vdW-DF-cx", "vdW-DF2", "vdW-DF3-opt2", "LAK", "MS2", "OFR2", "revTPSS", "r²SCAN", "r²SCAN+D3", "r²SCAN+D4", "r²SCAN+rVV10", "SCAN", "B3LYP", "HSE06", "HSE06+D3", "HSEsol", "PBE0", "r²SCAN0", "r²SCANh"], "note": "Its relaxed structure has space group P4/mmm."}]}}